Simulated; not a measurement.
{"formula": "AcZn3N3", "space_group": "P6_3/m", "property": "spin–orbit splittings at the band edges", "method": {"name": "r²SCAN with spin–orbit coupling", "program": "dft", "known_error": "In our tests on 11 semiconductors with no atom heavier than tellurium, r²SCAN's split-off energies were typically 5% under the measured ones (in Carrier and Wei, arXiv:cond-mat/0403409), while its gaps are usually too narrow, and its spin splittings have had only one test against measurement (Sakano et al., arXiv:1205.3005)."}, "notes": ["The bands, and so the gap, were made self-consistent with spin–orbit coupling, with no atom moved.", "The crystal has an inversion, which with time reversal keeps every level twofold, so no band's spins are split."], "values": {"r²SCAN_gap_without_the_coupling_eV": 0.78, "r²SCAN_gap_with_the_coupling_eV": 0.79, "valence_top_at": "Γ", "conduction_bottom_at": "Γ", "valence_spin_splitting_meV": 0, "valence_spin_splitting_coefficient_α_eV_Å": 0, "conduction_spin_splitting_meV": 0, "conduction_spin_splitting_coefficient_α_eV_Å": 0}, "structure": {"cell": {"a": 8.567, "c": 3.372}, "sites": [["Zn", "6h", 0.2981, 0.011, 0.25], ["Ac", "2c", "1/3", "2/3", 0.25], ["N", "6h", 0.3996, 0.2733, 0.25]], "relaxed_in": "r²SCAN", "starting_structure": "a calculated one from the Alexandria database"}, "ground_state": {"method": "r²SCAN", "program": "dft", "energy_above_hull_meV_per_atom": 0, "magnetic_order": "none"}, "notes_on_the_results": {"notes": ["Without the coupling, neither edge is a threefold level that lies clear of the other bands, so no split-off energy is given.", "The remaining notes are on the crystal's structure and ground state.", "At its size, the gap in r²SCAN is typically 20 to 40% too narrow, by our tests, and can be under half the real one."]}, "run_times": {"this_property": ["r²SCAN+SOC single point with band energies (14 atoms, 128 k-points, with a search for the band edges over many further k-points): 2.3 min on 16 vCPUs (Intel Xeon)."]}}